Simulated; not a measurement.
{"formula": "Bi2FeTiO6", "space_group": "Pm", "property": "magnetic ordering temperature, exchange couplings and magnons", "method": {"name": "r²SCAN+U (U = 2.5 eV on Fe and 1.4 eV on Ti) fit to collinear orders' energies, with a classical Monte Carlo", "program": "The DFT code and UppASD 6.0.2", "known_error": "On oxides and fluorides with a U it was mostly too low, and came within a quarter of the measured ordering temperature for 7 of 9 in our first test but only 1 of 11 in a second, where it gave 0.1 to 2 times the measured one, and it was far too high for a ferromagnetic iodide."}, "notes": ["The couplings are from the energies of collinear orders, with the relaxed crystal held. 26 runs were made, in cells of up to 40 atoms. The k-meshes have 32 to 72 points.", "The magnons are from linear spin-wave theory without anisotropy.", "The Curie–Weiss temperature is much rougher than an ordering temperature, and can have the wrong sign where couplings compete.", "A coupling's neighbours are the number of such pairs that an atom of its first site has, on average.", "With the same couplings, quantum spins S would have mean-field and Curie–Weiss temperatures (S + 1)/S times as large as these classical ones.", "With a U the couplings and magnons may still be too strong. Classical spins order too low, which can hide that in the temperature.", "The values leave out spin–orbit coupling.", "The remaining notes are on the crystal's structure and ground state.", "In our tests on oxides, the gap in r²SCAN with a U missed measured ones by 0.5 eV on average, and was about as often too wide as too narrow.", "With spin–orbit coupling a gap in r²SCAN+U is usually too narrow, so it needn't be nearer the real one than the gap without.", "r²SCAN+U can choose the wrong magnetic order, or give one to a crystal that really has none."], "structure": {"cell": {"a": 4.851, "b": 5.385, "c": 5.381, "beta": 91.06}, "sites": [["Bi", "1a", 0, 0, 0], ["Bi", "1b", 0.0307, 0.5, 0.5406], ["Fe", "1a", 0.4573, 0, 0.5546], ["Ti", "1b", 0.4256, 0.5, 0.0709], ["O", "1a", 0.8438, 0, 0.62], ["O", "1b", 0.7889, 0.5, 0.0712], ["O", "2c", 0.2868, 0.2596, 0.821], ["O", "2c", 0.2952, 0.2621, 0.3093]], "relaxed_in": "r²SCAN+U (U = 2.5 eV on Fe and 1.4 eV on Ti)", "starting_structure": "a calculated one from the Alexandria database"}, "values": {"neel_temperature_K": 6.4, "mean_field_temperature_K": 12, "curie_weiss_temperature_K": -10, "model_keeps_the_order": true, "magnon_bandwidth_meV": 1.6, "fastest_magnon_speed_km_per_s": 1.0, "slowest_magnon_speed_km_per_s": 0.28, "mean_spins_with_what_they_induce_μB": {"Fe": 4.0}, "chief_couplings": [{"pair": "Fe–Fe", "distance_Å": 4.85, "neighbours": 2, "spins": "opposed", "J_meV": -1.17}, {"pair": "Fe–Fe", "distance_Å": 5.38, "neighbours": 2, "spins": "opposed", "J_meV": -0.21}, {"pair": "Fe–Fe", "distance_Å": 5.38, "neighbours": 2, "spins": "opposed", "J_meV": -0.04}, {"pair": "Fe–Fe", "distance_Å": 7.18, "neighbours": 2, "spins": "parallel", "J_meV": -0.01}, {"pair": "Fe–Fe", "distance_Å": 7.25, "neighbours": 4, "spins": "parallel", "J_meV": 0.03}, {"pair": "Fe–Fe", "distance_Å": 7.31, "neighbours": 2, "spins": "parallel", "J_meV": 0.04}, {"pair": "Fe–Fe", "distance_Å": 7.61, "neighbours": 4, "spins": "parallel", "J_meV": 0.0}, {"pair": "Fe–Fe", "distance_Å": 8.97, "neighbours": 4, "spins": "opposed", "J_meV": -0.01}]}, "ground_state": {"method": "r²SCAN+U", "program": "dft", "energy_above_hull_meV_per_atom": 46, "magnetic_order": "antiferromagnetic"}, "notes_on_the_results": {"notes": ["They are fitted to E = −Σ J e·e over pairs of unit vectors, so a positive J favours parallel spins. There are 9 couplings, out to 9.1 Å, which take in those of longer bonds. Of the couplings, 1 is too small to tell from none, and taken as none. The fit misses the energies by 0.00 meV per spin, where those energies span 2.9 meV per spin.", "All of one atom's couplings add up to: Fe +3.06 meV. In such a sum each counts as positive where it favours this order. In the model, parallel spins lie 2.9 meV per spin above this order, with the structure held.", "In the model this order is stable against every small turn, so no spiral, canting or other order lies lower.", "The remaining notes are on the crystal's structure and ground state.", "Another structure of this formula, one from the Materials Project in space group P1, lies 7 meV per atom below the crystal."]}, "run_times": {"this_property": ["r²SCAN+U single point, 26 runs (spin-polarised): from 13 s (20 atoms, 4×4×4 k-mesh) to 94 s (40 atoms, 32 k-points) on 16 vCPUs, summing to 17 min.", "UppASD, classical Heisenberg Monte Carlo temperature scan with the model's ground state and spin waves (2 spins and 22 couplings per cell, supercells of some thousands of spins): 20 s on 16 vCPUs (AMD EPYC).", "Together these used 4.7 vCPU-hours."]}}